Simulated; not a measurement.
{"formula": "La2ZnCrO6", "space_group": "P-1", "property": "Bader charges", "method": {"name": "r²SCAN+U (U = 1 eV on Cr), with Bader's analysis of the density", "program": "our DFT code", "known_error": "In our tests on over 100 crystals, our DFT code's and VASP's mean charges of an element differed by 0.01 e in the median, and by about 0.3 e at most, in perchlorates, where our DFT code's match a calculation with all the electrons."}, "notes": ["A Bader charge is not an oxidation state: in a salt it's usually smaller, and in an alloy it also counts how the atoms share the space.", "Our own script averages the atoms' charges, and gives any maximum of the density on a bond between two like atoms of a non-metal or metalloid to those atoms.", "The remaining notes are on the crystal's structure and ground state.", "r²SCAN+U can choose the wrong magnetic order, or give one to a crystal that really has none.", "With a U, an order of the d orbitals can distort a crystal far more than it really does."], "caution": "The crystal's structure or ground state is in some doubt; see the notes after the results.", "values": {"mean_charges_e": {"La": 2.16, "Zn": 1.38, "Cr": 2.06, "O": -1.29}, "mean_basin_volumes_Å3": {"La": 17.4, "Zn": 8.0, "Cr": 6.6, "O": 11.6}}, "structure": {"cell": {"a": 5.457, "b": 5.508, "c": 5.512, "alpha": 60.28, "beta": 60.83, "gamma": 89.87}, "sites": [["La", "2i", 0.2424, 0.7419, 0.5067], ["Zn", "1a", 0, 0, 0], ["Cr", "1e", 0.5, 0.5, 0], ["O", "2i", 0.2102, 0.3031, 0.0087], ["O", "2i", 0.2218, 0.306, 0.4876], ["O", "2i", 0.3421, 0.817, 0.9246]], "relaxed_in": "r²SCAN+U (U = 1 eV on Cr)", "starting_structure": "a calculated one from the Alexandria database"}, "ground_state": {"method": "r²SCAN+U", "program": "our DFT code", "energy_above_hull_meV_per_atom": 21, "magnetic_order": "antiferromagnetic", "kind_of_order_is_decided_in_this_method": false}, "notes_on_the_results": {"notes": ["The remaining notes are on the crystal's structure and ground state.", "The crystal's relaxation began in space group R-3 with 10 atoms in the primitive cell, and didn't keep that symmetry.", "The magnetic order is undecided, since the lowest states are too close to rank with confidence.", "The gap depends on the order: in r²SCAN+U and on the same k-points, another state, with a net moment of 2.0 μB per formula unit, has a gap that is 0.21 eV narrower.", "In our tests on oxides of tetravalent or pentavalent Cr, so narrow a gap in r²SCAN with a U was typically a quarter of HSE06's. So it may be several times too narrow, though the only one that we could set against measurement was too wide."]}, "run_times": {"this_property": ["Our DFT code, r²SCAN+U single point with Bader charges (20 atoms, 196 k-points, spin-polarised): 76 s on 16 vCPUs (AMD EPYC)."]}}